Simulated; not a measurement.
{"formula": "Ti3Cu2O", "space_group": "P4_132", "property": "Bader charges", "method": {"name": "r²SCAN, with Bader's analysis of the density", "program": "our DFT code", "known_error": "In our tests on over 100 crystals, our DFT code's and VASP's mean charges of an element differed by 0.01 e in the median, and by about 0.3 e at most, in perchlorates, where our DFT code's match a calculation with all the electrons."}, "notes": ["A Bader charge is not an oxidation state: in a salt it's usually smaller, and in an alloy it also counts how the atoms share the space.", "Our own script averages the atoms' charges, and gives any maximum of the density on a bond between two like atoms of a non-metal or metalloid to those atoms.", "Electrons between the atoms, as in an electride, count as an atom's unless the density has a maximum there.", "The remaining notes are on the crystal's structure and ground state.", "r²SCAN binds monovalent Cu in oxides too weakly against divalent Cu and the metal, by about 0.1 eV for each Cu atom in our test against measurement. So it makes Cu₂O unstable against CuO and Cu, though the real one is stable."], "caution": "The crystal's structure or ground state is in some doubt; see the notes after the results.", "values": {"mean_charges_e": {"Ti": 1.18, "Cu": -1.03, "O": -1.48}, "mean_basin_volumes_Å3": {"Ti": 10.8, "Cu": 16.6, "O": 9.7}}, "structure": {"cell": {"a": 6.704}, "sites": [["Ti", "12d", 0.125, 0.2056, 0.4556], ["Cu", "8c", 0.0709, 0.0709, 0.0709], ["O", "4a", 0.375, 0.375, 0.375]], "relaxed_in": "r²SCAN", "starting_structure": "a calculated one from the Alexandria database"}, "ground_state": {"method": "r²SCAN", "program": "our DFT code", "energy_above_hull_meV_per_atom": 38, "magnetic_order": "antiferromagnetic", "kind_of_order_is_decided_in_this_method": false}, "notes_on_the_results": {"notes": ["The remaining notes are on the crystal's structure and ground state.", "The magnetic order is undecided, since the lowest states are too close to rank with confidence. DFT often gives a metal weak moments that the real one lacks, so this one's may not be real.", "In its magnetic order, a distortion shifts atoms by up to 0.01 Å, which is averaged out in the structure that is given."]}, "run_times": {"this_property": ["Our DFT code, r²SCAN single point with Bader charges (48 atoms, 250 k-points, spin-polarised): 1.7 h on 16 vCPUs (AMD EPYC)."]}}